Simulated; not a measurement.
{"film": "amorphous In–Ga–Zn oxide (In:Ga:Zn = 10:1:1)", "atoms_in_a_cell": {"In": 60, "Ga": 6, "Zn": 6, "O": 105}, "method": "Plane-wave PAW calculations in our DFT code, on periodic amorphous cells of about 72 metal atoms, which a learned potential quenched and r²SCAN relaxed. The other methods are single points there, and the nuclei are at rest. DD-PBE0 has 1/ε∞ of exact exchange, and HISS is a double range-separated hybrid. DD-RSH-CAM has Thomas and Fermi's range here, counting the d shells, which isn't fitted to ε(q) as the published method's is. In the gaps that share is 0.25 and that range 1.27 Å⁻¹, while for ε∞ DD-PBE0's share is 1.11 over r²SCAN's ε∞ of the cell. The structures are from the one k-point (¼, ¼, ¼), and the levels and masses from a 2×2×2 mesh that includes Γ. Permittivities are by perturbation theory, with the field on a shifted 2×2×2 mesh. The middle of the smooth cutoff is at 540 eV, or 510 in the hybrids and 570 in TASK, and the ageing's trials were at 330.", "film's_making": "The film is modelled by 7 cubic, periodic and stoichiometric cells of 177 atoms, with no surface and no hydrogen of their own. A learned potential cooled each from a melt, at 30 K/ps from 1,900 to 700 K, at no pressure. Most compositions were cooled more slowly, but those like this one then tend to crystallise. 1 more of this film's cells was dropped for beginning to crystallise. r²SCAN relaxed the cells to zero pressure, though a cube keeps a shear stress of about 1 GPa, and aged them: it put a vacancy (neutral, and +2) or a proton at each O, or a hydride beside each metal atom, relaxed, undid that and relaxed again, and kept any form that was over 0.04 eV lower with no O–O or metal–metal bond. A wider search can still find lower ones. A sputtered or ALD film isn't made so, and its structure may differ.", "definitions": "The gap is from the highest filled level to the lowest empty one. The former is a localised tail state, so it isn't a Tauc gap. An edge's zero is the electrostatic potential within 0.5 Å of the O nuclei, less the free atom's, as a mean. It depends on the PAW datasets, so only changes between films in one method mean anything. Those aren't band offsets, since the zero moves with O's neighbours, as a core level does. The mass is the mean of three at the conduction band's minimum, with no carriers. The ions' part is harmonic and at fixed strain, and one soft mode can raise it greatly, so a film's is its cells' median. A metal atom is bonded to each O within 2.65 Å for In, 2.4 for Ga and 2.5 for Zn. The number of atoms that a state is spread over is the inverse of the sum of their shares' squares. Bragg strength is the mean of the three largest |⟨exp(ik·r)⟩|², and crystal-like atoms are counted by Steinhardt's q₆, each for the more ordered of the cations and the anions. A cell that passed 0.35 or 25% was dropped.", "known_errors": "In one cell of InGaZnO₄, Γ alone gave gaps within 0.05 eV (1.1%) of this mesh's in r²SCAN, TASK, HSE06, PBE0, DD-RSH-CAM and G₀W₀, and finer meshes raised r²SCAN's ε∞ by 0.4%. G₀W₀'s gap there, at Γ, was 21% wider from HSE06 than from r²SCAN. Before any ageing, eight cells of InGaZnO₄ that were three times as large had mean gaps at Γ 11 ± 4% narrower in r²SCAN and 7 ± 2% in HSE06 than eight of this size (with standard errors). So the gap isn't converged in size, probably since a larger cell holds a deeper tail state. In r²SCAN those cells were 1.3 ± 0.8% denser, and their mean bonds 0.1 to 0.2% longer. For ten cells drawn at random across the films, r²SCAN in VASP (at 600 eV, with its own PAW datasets) gave gaps at Γ 1.2 to 2.7% narrower than our DFT code's, and pressures of 0.8 to 1.1 GPa, which our DFT code's stiffnesses turn into 0.8 to 1.2% more volume. With harder datasets, at 750 eV and Γ alone, one of them had −0.6 GPa.", "lab_check": "Against measured films, r²SCAN's densities of InGaZnO₄, In₂O₃ and Ga₂O₃ were 2.3% off and the peaks of six bond lengths 0.9% (root mean squares), within our bars of 5 and 2%. Ten measured gaps, of eight compositions from In:Ga:Zn 1:0:1 to Ga₂O₃, were compared with the nearest of ours. On average HSE06's were 21% too narrow, which misses our bar of 15%, r²SCAN's 56%, TASK's 25% and those of G₀W₀ on r²SCAN 6%, while HISS's were 8% too wide, DD-PBE0's 9% and DD-RSH-CAM's 34%. A measured gap is an extrapolated onset, which leaves out the tail states that set these. HSE06's changes with composition were off by 18% of the measured changes (0.14 eV), within our bar of 50%. With no bar set, for InGaZnO₄ and Ga₂O₃ the root of DD-PBE0's ε∞ was 3 to 5% under the refractive index at 620 to 980 nm, and that ε∞ with the ions' part was 1 and 10% over the static permittivity. The masses and edges weren't checked.", "cell": 7, "structure_in_r²SCAN": {"cube's_side_Å": 13.4252, "positions_Å": ["In 10.671 8.708 13.243", "In 1.826 10.528 13.043", "In 10.405 3.282 0.201", "In 3.038 8.076 10.881", "In 0.588 7.908 4.447", "In 12.449 5.228 5.308", "In 6.119 9.585 6.318", "In 4.129 12.009 4.429", "In 12.445 1.391 10.471", "In 7.582 5.708 9.098", "In 5.899 2.867 9.035", "In 9.295 10.495 3.405", "In 10.478 5.409 7.973", "In 12.046 11.287 11.824", "In 10.992 5.807 11.079", "In 2.597 7.155 1.005", "In 9.040 6.069 0.756", "In 3.945 11.361 7.750", "In 6.058 0.255 6.461", "In 9.886 13.223 9.217", "In 1.924 3.023 8.297", "In 2.261 10.002 2.745", "In 11.134 7.908 2.964", "In 6.589 4.431 11.911", "In 12.808 5.238 1.862", "In 3.925 13.209 1.156", "In 8.909 8.160 6.434", "In 6.152 2.261 1.271", "In 4.027 0.451 9.794", "In 9.706 8.742 9.962", "In 6.927 0.594 11.891", "In 11.082 0.194 1.995", "In 5.839 5.976 1.748", "In 9.531 2.871 10.296", "In 2.622 5.012 5.601", "In 7.961 10.674 12.122", "In 9.094 11.646 6.710", "In 10.095 0.250 12.478", "In 12.192 2.539 7.573", "In 0.493 5.656 9.105", "In 1.315 11.070 9.750", "In 0.194 2.570 3.937", "In 12.363 10.591 1.691", "In 13.127 8.241 10.478", "In 0.966 0.210 6.802", "In 0.908 13.082 2.590", "In 8.553 0.635 4.050", "In 11.732 12.822 5.107", "In 0.421 2.385 0.550", "In 3.006 3.622 1.841", "In 5.971 8.448 9.577", "In 8.169 4.312 3.419", "In 3.913 7.836 4.336", "In 3.955 5.226 9.445", "In 1.293 5.265 12.306", "In 2.752 7.848 7.568", "In 7.247 12.721 1.482", "In 5.938 6.300 6.438", "In 5.543 9.874 1.994", "In 1.071 10.695 6.364", "Ga 5.006 10.840 12.144", "Ga 3.141 1.670 4.949", "Ga 7.588 7.960 3.525", "Ga 1.613 0.206 12.282", "Ga 11.907 8.023 7.231", "Ga 7.802 3.433 6.382", "Zn 6.554 11.775 9.214", "Zn 3.167 3.002 11.509", "Zn 10.748 2.732 4.789", "Zn 12.047 10.982 8.141", "Zn 7.408 7.462 12.044", "Zn 5.263 4.103 4.265", "O 7.983 13.267 5.841", "O 4.788 4.012 10.948", "O 7.068 7.691 5.273", "O 8.752 2.806 4.851", "O 11.176 7.892 11.321", "O 11.011 6.865 1.132", "O 12.584 6.438 3.538", "O 11.017 4.268 9.650", "O 5.682 10.149 8.370", "O 9.465 8.360 4.132", "O 12.376 3.915 0.322", "O 2.151 3.517 13.152", "O 11.900 3.808 3.705", "O 5.711 4.927 8.186", "O 10.267 11.373 4.994", "O 9.404 4.253 1.790", "O 8.582 4.534 7.606", "O 2.268 1.805 6.591", "O 2.728 5.059 7.712", "O 3.157 12.013 9.630", "O 0.954 11.087 1.440", "O 9.983 10.293 11.653", "O 3.788 2.390 8.935", "O 12.188 6.978 8.788", "O 5.542 7.784 2.699", "O 3.601 11.744 12.924", "O 5.807 0.313 0.230", "O 10.438 9.702 1.763", "O 10.252 9.129 8.002", "O 8.369 11.963 8.673", "O 1.718 1.153 3.902", "O 3.508 3.394 4.333", "O 7.437 9.695 2.907", "O 9.884 1.387 0.823", "O 10.486 6.857 6.476", "O 2.041 4.439 10.306", "O 6.462 6.480 10.729", "O 13.167 6.038 11.117", "O 9.441 6.570 9.629", "O 1.476 7.482 9.341", "O 2.829 12.199 2.827", "O 0.764 6.243 0.664", "O 2.373 9.861 7.980", "O 10.912 12.432 7.500", "O 7.897 6.341 2.662", "O 2.249 7.734 2.998", "O 9.010 12.442 2.606", "O 5.441 11.510 5.951", "O 4.237 9.891 3.703", "O 0.999 3.681 2.249", "O 9.670 4.902 12.418", "O 10.613 0.902 4.045", "O 4.689 9.316 11.141", "O 0.828 4.204 5.138", "O 1.863 0.419 0.695", "O 2.890 6.666 12.337", "O 6.713 2.194 7.191", "O 2.263 7.103 5.677", "O 11.132 3.974 6.437", "O 12.951 1.304 2.137", "O 0.315 1.521 8.781", "O 1.491 9.412 11.260", "O 7.638 3.777 10.150", "O 7.144 7.469 7.902", "O 0.125 4.088 7.919", "O 6.308 11.825 11.158", "O 0.842 12.018 11.737", "O 0.248 12.337 5.318", "O 6.899 4.627 5.260", "O 7.227 1.139 2.609", "O 3.060 9.239 0.828", "O 4.665 0.647 4.940", "O 6.282 10.280 0.015", "O 1.711 9.662 4.735", "O 2.991 1.080 11.471", "O 4.148 1.939 1.686", "O 12.805 9.116 3.156", "O 8.773 0.852 10.781", "O 4.615 8.160 6.394", "O 10.904 2.227 11.769", "O 12.552 9.715 13.137", "O 12.756 9.625 6.956", "O 0.220 1.423 12.114", "O 2.742 12.176 6.231", "O 7.709 9.059 10.680", "O 6.239 4.015 2.546", "O 3.835 5.498 1.579", "O 12.324 12.253 2.977", "O 0.438 12.018 8.097", "O 8.715 7.970 13.266", "O 10.781 1.697 8.918", "O 11.448 12.426 0.159", "O 12.655 1.419 5.855", "O 4.518 5.826 4.912", "O 5.857 1.267 10.330", "O 8.287 12.599 13.000", "O 5.287 13.004 8.252", "O 6.918 5.840 13.412", "O 4.141 7.325 9.193", "O 12.641 10.261 9.965", "O 8.082 10.007 6.096", "O 5.455 11.999 2.334", "O 7.088 2.663 12.894", "O 13.083 7.023 6.137", "O 11.353 12.971 10.738"], "greatest_shear_stress_from_being_held_cubic_GPa": 1.9}, "network_in_r²SCAN": {"percent_of_atoms_by_their_number_of_bonds": {"In": {"5": 52, "6": 48}, "Ga": {"4": 67, "5": 33}, "Zn": {"4": 100}, "O": {"3": 40, "4": 59, "5": 1}}, "bonds'_quartiles_Å": {"In–O": [2.103, 2.154, 2.236], "Ga–O": [1.843, 1.866, 1.902], "Zn–O": [1.935, 1.986, 2.034]}, "percent_of_linked_polyhedra_that_share": {"a corner": 68, "an edge": 32, "a face": 1}, "radius_of_a_cell's_widest_void_to_the_nuclei_Å": 2.6, "Bragg_strength": 0.22, "percent_of_crystal-like_atoms": 2, "mean_Bader_charges_e": {"In": 1.93, "Ga": 1.94, "Zn": 1.31, "O": -1.29}}, "edge_states_in_HSE06": {"highest_filled": {"atoms_that_it_is_spread_over": 18, "percent_on": {"In": 6, "Ga": 0, "Zn": 2, "O": 92}}, "lowest_empty": {"atoms_that_it_is_spread_over": 163, "percent_on": {"In": 42, "Ga": 3, "Zn": 3, "O": 53}}}, "warnings_on_these_values": ["permittivities: soft_polar_mode"], "values": {"gap, in eV": {"r²SCAN": 1.16, "TASK": 2.1, "HSE06": 2.12, "HISS": 3.02, "DD-PBE0": 2.81, "DD-RSH-CAM": 3.51, "G₀W₀ on r²SCAN": 2.36}, "valence edge against a reference at the O atoms, in eV": {"r²SCAN": -10.43, "TASK": -10.97, "HSE06": -11.15, "HISS": -12.17, "DD-PBE0": -11.56, "DD-RSH-CAM": -12.29}, "conduction edge against a reference at the O atoms, in eV": {"r²SCAN": -9.28, "TASK": -8.87, "HSE06": -9.02, "HISS": -9.15, "DD-PBE0": -8.74, "DD-RSH-CAM": -8.78}, "electron's effective mass, in m₀": {"r²SCAN": 0.209, "TASK": 0.261, "HSE06": 0.232}, "optical permittivity ε∞": {"r²SCAN": 4.31, "DD-PBE0": 3.9}, "ions' part of the static permittivity": {"r²SCAN": 9.8}, "density, in g/cm³": {"r²SCAN": 6.44}, "mean In–O bond, in Å": {"r²SCAN": 2.178}, "mean Ga–O bond, in Å": {"r²SCAN": 1.896}, "mean Zn–O bond, in Å": {"r²SCAN": 1.997}, "mean number of bonds of In": {"r²SCAN": 5.48}, "mean number of bonds of Ga": {"r²SCAN": 4.33}, "mean number of bonds of Zn": {"r²SCAN": 4.0}, "mean number of bonds of O": {"r²SCAN": 3.61}}, "ageing_in_r²SCAN": {"trials": 435, "of_which_lowered_the_cell": 1, "lower_forms_taken": 1, "each_cell's_fall_in_energy_eV": [0.18], "like_trials_afterwards_at_random_sites": 24, "falls_of_over_0.04_eV_in_those": []}, "note_on_the_runs": "A run of the ageing, or of its test, holds dozens to hundreds of relaxations, of which only the longest gives the steps and atoms below. A figure in a warning there is one run's.", "run_times": ["anneals by molecular dynamics, and relaxations with a learned potential, and not DFT, 3 runs (177 atoms): 134 to 1,159 s each on one shared H100.", "r²SCAN relaxation of the atoms and the volume, in our DFT code, 2 runs (177 atoms): 11 to 13 s each on one H200.", "r²SCAN relaxations that age the cell, in our DFT code, 2 runs (178 atoms): 591 to 1,215 s each on one H200.", "permittivities by perturbation theory, in r²SCAN and then DD-PBE0, in our DFT code (177 atoms): 218 s on one H200.", "single points in r²SCAN, TASK, HSE06, HISS, DD-PBE0, DD-RSH-CAM, with the search for lower states, in our DFT code (177 atoms): 218 s on one H200.", "G₀W₀ on r²SCAN, in our DFT code (177 atoms): 49 s on one H200.", "effective masses by perturbation theory, in r²SCAN, TASK and HSE06, in our DFT code (177 atoms): 27 s on one H200.", "r²SCAN relaxations that test the cell's ageing, in our DFT code (176 atoms): 192 s on one H200."]}